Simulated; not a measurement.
{"formula": "NbCr2Ni9", "space_group": "P4/mmm", "property": "orbital make-up of the electronic states", "method": {"name": "r²SCAN, with Löwdin's projections of the states", "program": "our DFT code", "known_error": "In our tests on 61 crystals, our DFT code and VASP agreed within 0.05 eV on a centre and 1 point on a share nine times in ten, but another choice of orbitals often changes a share by 10 to 60% of itself, and typically moves a centre by 0.1 eV, or by 0.3 for an early metal's d and 0.7 for a metal's p."}, "notes": ["Our DFT code projects the states on free atoms' orbitals, made orthogonal by Löwdin's method, and our own script averages over energy, so counts and shares are approximate.", "A shell's centre is the mean energy of the middle 80% of its filled states, over all its element's atoms, and its marks are the means around their 10% and 90% points. Its count includes its share of the bonds, so a formally empty shell has one too.", "Energies are from the Fermi level, and states are counted down to −12 eV, or −17 for Nb 4d and Cr 3d. A shell may have gaps between its marks, so its centre is a mean and needn't be a level. Weight in a distant band can pull a mark far out, and the centre too.", "Densities of states are of both spins, and are converged to about 5%, except beside narrow peaks and in dips. Those at the Fermi level are averaged over about 0.1 eV, so beside a steep edge they take in its tail.", "The rest of the states lies in shells that aren't named, such as most elements' outer s, or in no orbital, as between the atoms. Most metals' empty p shells aren't projected on, so their neighbours' counts and shares take in part of that weight.", "The remaining notes are on the crystal's structure and ground state.", "r²SCAN puts the magnetic metals Cr, Fe and Co too low in energy beside many of their compounds, so one that has been made can seem unstable, most of all where that element is among its competing phases.", "r²SCAN can give a metal moments that are too large, or that the real one lacks, and can choose the wrong order."], "values": {"filled_shells": {"Nb 4d": {"electrons_per_atom": 4.4, "centre_eV": -3.71, "lower_mark_eV": -5.4, "upper_mark_eV": -1.4}, "Cr 3d": {"electrons_per_atom": 5.1, "centre_eV": -2.3, "lower_mark_eV": -4.6, "upper_mark_eV": -0.4}, "Ni 3d": {"electrons_per_atom": 8.8, "centre_eV": -2.22, "lower_mark_eV": -4.0, "upper_mark_eV": -0.7}}, "states_at_the_fermi_level_per_eV_per_atom": 0.55, "mean_states_per_eV_per_atom_in_ranges_from_the_fermi_level": {"−1.5 to 0 eV": 1.55, "−0.3 to 0 eV": 0.79, "0 to 0.3 eV": 0.61, "0 to 1.5 eV": 0.8}, "shares_at_the_fermi_level_percent": {"Ni 3d": 57, "Cr 3d": 32, "Nb 4d": 3, "the rest": 8}, "states_at_the_fermi_level_per_eV_per_atom_of_its_element": {"Nb 4d": 0.21, "Cr 3d": 1.05, "Ni 3d": 0.42}}, "structure": {"cell": {"a": 3.582, "c": 10.667}, "sites": [["Nb", "1a", 0, 0, 0], ["Cr", "2g", 0, 0, 0.3401], ["Ni", "1c", 0.5, 0.5, 0], ["Ni", "2e", 0, 0.5, 0.5], ["Ni", "2h", 0.5, 0.5, 0.3347], ["Ni", "4i", 0, 0.5, 0.1698]], "relaxed_in": "r²SCAN", "starting_structure": "a calculated one from the Alexandria database"}, "ground_state": {"method": "r²SCAN", "program": "our DFT code", "energy_above_hull_meV_per_atom": 25, "magnetic_order": "ferromagnetic"}, "notes_on_the_results": {"notes": ["Within 1.5 eV of the Fermi level the density of states, per eV and atom and averaged over about 0.1 eV, is highest (2.49) at the lower end of that range. Within 1.5 eV of the Fermi level it is lowest (0.55) at the Fermi level."]}, "run_times": {"this_property": ["Our DFT code, r²SCAN single point with density of states (12 atoms, 400 k-points, 1,944-point k-mesh for the density of states, spin-polarised): 66 s on 16 vCPUs (AMD EPYC)."]}}